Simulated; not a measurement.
{"formula": "CaCuScTeS2", "space_group": "Cmcm", "property": "phonon spectrum", "method": {"name": "harmonic phonons by finite displacements in r²SCAN", "program": "Our DFT code for the forces and phonopy 4.13 for the interpolation, with our own scripts for the force constants and sums", "known_error": "In our tests of r²SCAN, 11 of 136 crystals with a measured structure had an imaginary mode, and in 7 crystals whose lowest mode was at 20i to 73i cm⁻¹, VASP's lay within 9 cm⁻¹ of it."}, "notes": ["The force constants are from frozen waves at 6 distinct wavevectors, on a superlattice that is at least 7 Å across.", "The LO–TO splitting is from Born charges and ε∞ found by perturbation theory in our DFT code with r²SCAN.", "The optical frequencies at Γ are without the shift of the longitudinal modes.", "The zone's boundary is listed only where a wave doubles the cell.", "The dispersion's lines are in the reciprocal axes of the conventional cell, and run from Γ up to the wave that doubles the primitive cell. A point with * is interpolated, which is least sure for the lowest branches, and can make a real mode imaginary. At ζ = 0 the longitudinal modes have their shift for that direction. On a superlattice under 10 Å across, a low mode with * can be off by half or more, as one was in our test of HfVGe.", "A negative frequency is an imaginary one.", "Wavevectors q are in the reciprocal axes of the conventional cell. After ≡ comes the shortest equivalent one.", "The values leave out spin–orbit coupling.", "The remaining notes are on the crystal's structure and ground state.", "r²SCAN puts Cu's and Ag's filled d levels too high, so such a compound's gap is typically 0.6 to 1.1 eV too narrow, and can close."], "caution": "Some of these results are doubtful; see the notes after them.", "structure": {"cell": {"a": 3.835, "b": 13.493, "c": 10.493}, "sites": [["Ca", "4c", 0, 0.2046, 0.25], ["Cu", "4c", 0, 0.5184, 0.25], ["Sc", "4a", 0, 0, 0], ["Te", "4c", 0, 0.892, 0.25], ["S", "8f", 0, 0.3813, 0.5752]], "relaxed_in": "r²SCAN", "starting_structure": "a calculated one from the Open Quantum Materials Database"}, "values": {"has_imaginary_modes": true, "most_imaginary_frequency_cm-1": -14, "most_imaginary_at": "q = (1, 0, 0) ≡ (0, 1, 0)", "highest_frequency_cm-1": 336, "optical_frequencies_at_gamma_cm-1": [55, 63, 67, 83, 83, 91, 92, 103, 132, 137, 138, 141, 146, 160, 161, 168, 168, 171, 174, 184, 188, 195, 199, 200, 209, 251, 264, 273, 280, 288, 294, 298, 317], "highest_longitudinal_frequency_at_gamma_cm-1": 336, "frequencies_at_zone_boundary_cm-1": {"q = (1, 0, 0) ≡ (0, 1, 0)": [-14, 50, 64, 65, 74, 77, 83, 87, 91, 93, 101, 106, 124, 124, 133, 142, 152, 158, 160, 168, 177, 182, 188, 195, 201, 210, 212, 233, 254, 262, 273, 283, 295, 301, 302, 317], "q = (0, 0, 1/2)": [21, 21, 39, 39, 69, 69, 87, 87, 90, 90, 108, 108, 140, 140, 159, 159, 160, 160, 169, 169, 181, 181, 191, 191, 194, 194, 205, 205, 271, 271, 283, 283, 294, 294, 310, 310], "q = (1, 0, 1/2) ≡ (0, 1, 1/2)": [60, 60, 63, 63, 72, 72, 81, 81, 89, 89, 95, 95, 130, 130, 137, 137, 163, 163, 164, 164, 180, 180, 191, 191, 206, 206, 211, 211, 271, 271, 281, 281, 290, 290, 310, 310], "q = (1/2, 1/2, 0)": [70, 72, 75, 82, 83, 85, 88, 94, 106, 111, 135, 136, 150, 153, 154, 163, 163, 172, 187, 191, 197, 198, 205, 208, 225, 230, 230, 237, 241, 258, 272, 274, 281, 281, 287, 292], "q = (1/2, 1/2, 1/2)": [73, 73, 82, 82, 84, 84, 86, 86, 108, 108, 140, 140, 153, 153, 162, 162, 170, 170, 183, 183, 191, 191, 211, 211, 225, 225, 234, 234, 258, 258, 267, 267, 281, 281, 290, 290]}, "dispersion_cm-1": {"(ζ, 0, 0)": {"ζ = 0": [0, 0, 0, 55, 63, 67, 83, 84, 91, 92, 103, 132, 137, 138, 141, 146, 160, 162, 168, 168, 171, 174, 184, 188, 195, 199, 209, 251, 264, 273, 280, 288, 294, 298, 312, 317], "ζ = 1/2*": [70, 73, 79, 80, 82, 83, 87, 94, 107, 110, 135, 137, 150, 153, 154, 163, 167, 171, 186, 190, 190, 198, 205, 215, 225, 230, 230, 237, 241, 258, 271, 274, 280, 281, 287, 292], "ζ = 1": [-14, 50, 64, 65, 74, 77, 83, 87, 91, 93, 101, 106, 124, 124, 133, 142, 152, 158, 160, 168, 177, 182, 188, 195, 201, 210, 212, 233, 254, 262, 273, 283, 295, 301, 302, 317]}, "(0, ζ, 0)": {"ζ = 0": [0, 0, 0, 55, 63, 67, 83, 83, 91, 92, 103, 132, 138, 139, 141, 146, 160, 161, 168, 171, 171, 174, 188, 195, 197, 200, 209, 241, 251, 264, 273, 280, 288, 294, 302, 336], "ζ = 1/2*": [-9, 32, 50, 59, 63, 73, 80, 85, 91, 92, 102, 127, 128, 130, 140, 141, 151, 160, 165, 168, 176, 185, 188, 195, 201, 202, 209, 237, 253, 263, 275, 279, 292, 295, 302, 328], "ζ = 1": [-14, 50, 64, 65, 74, 77, 83, 87, 91, 93, 101, 106, 124, 124, 133, 142, 152, 158, 160, 168, 177, 182, 188, 195, 201, 210, 212, 233, 254, 262, 273, 283, 295, 301, 302, 317]}, "(0, 0, ζ)": {"ζ = 0": [0, 0, 0, 55, 64, 67, 83, 83, 91, 92, 103, 132, 137, 138, 146, 160, 161, 168, 168, 171, 173, 184, 188, 194, 195, 199, 200, 209, 264, 273, 280, 288, 294, 298, 299, 317], "ζ = 1/6*": [-3, 14, 25, 51, 53, 80, 83, 84, 91, 91, 100, 129, 134, 145, 145, 160, 161, 167, 168, 171, 174, 184, 189, 194, 195, 198, 201, 208, 265, 273, 280, 289, 291, 298, 302, 316], "ζ = 1/4*": [2, 21, 36, 44, 51, 83, 84, 86, 90, 92, 97, 124, 135, 144, 149, 160, 161, 165, 168, 171, 176, 183, 189, 194, 194, 196, 202, 208, 266, 272, 280, 288, 290, 297, 304, 315], "ζ = 1/2": [21, 21, 39, 39, 69, 69, 87, 87, 90, 90, 108, 108, 140, 140, 159, 159, 160, 160, 169, 169, 181, 181, 191, 191, 194, 194, 205, 205, 271, 271, 283, 283, 294, 294, 310, 310]}}, "density_of_states": {"bin_width_cm-1": 20, "percent_of_modes": [0, 1, 3, 9, 12, 4, 5, 9, 12, 9, 6, 6, 5, 7, 10, 2, 0], "percent_imaginary": "<0.1"}, "mean_frequency_cm-1": null, "zero_point_energy_meV_per_atom": null, "vibrational_entropy_J_per_K_mol_atoms": null, "isochoric_heat_capacity_J_per_K_mol_atoms": null}, "ground_state": {"method": "r²SCAN", "program": "our DFT code", "energy_above_hull_meV_per_atom": 92, "magnetic_order": "none"}, "notes_on_the_results": {"notes": ["There are imaginary modes at 1 of the 6 wavevectors that were calculated. The lowest calculated mode is 14i cm⁻¹ at the zone-boundary point q = (1, 0, 0) ≡ (0, 1, 0). It has 40% of its kinetic energy on Te, 17% on S, 17% on Cu, 15% on Sc and 12% on Ca, and moves the atoms mostly along c. So the crystal would probably distort at 0 K, unless zero-point motion prevents it. Heat can make such a structure stable, which harmonic phonons can't show.", "The sums over the modes don't count as values, since they need every mode to be real. With every imaginary mode taken as a real one of the same size, the sums over the zone give a mean frequency of 173 cm⁻¹, a zero-point energy of 32.1 meV per atom, and at 298 K an entropy of 33.3 and a heat capacity of 23.3 J/(K·mol of atoms)."]}, "run_times": {"this_property": ["Our DFT code, r²SCAN single point (12 atoms, 192 k-points): 17 s on 4 vCPUs (AMD EPYC).", "Our DFT code, r²SCAN single point, 54 runs: from 13 s (12 atoms, 192 k-points) to 73 s (24 atoms, 96 k-points) on 16 vCPUs, summing to 35 min.", "Our DFT code, r²SCAN DFPT permittivity and Born charges with their ground state (12 atoms, 180 k-points, further k-points of its own for the field's response): 83 s on 16 vCPUs (AMD EPYC).", "phonopy, phonon spectrum and thermal properties from given force constants (12 atoms): 6 s on 4 vCPUs (Intel Xeon).", "phonopy, phonon density of states from given force constants (12 atoms): 3 s on 4 vCPUs (Intel Xeon).", "phonopy, phonon dispersion from given force constants (12 atoms): 1 s on 4 vCPUs (Intel Xeon).", "Together these used 9.7 vCPU-hours."]}}